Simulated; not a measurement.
{"formula": "NaAuGa3", "space_group": "I4mm", "property": "Mössbauer parameters", "of": {"nucleus": "197Au"}, "method": {"name": "r²SCAN", "program": "dft", "known_error": "Those of linear gold(I) were 11 to 38% too small, and those of square-planar gold(III) up to 1.9 mm/s off, most of all where the measured one is near zero."}, "notes": ["Spin–orbit coupling is left out, which can move the gradients at and beside Au. In our tests it moved some heavy elements' by next to nothing, and Bi's in Bi₂Se₃ by over half.", "The line was fitted to shifts from −1.47 to +2.45 mm/s, so one outside that range may be further off."], "structure": {"cell": {"a": 4.155, "c": 11.425}, "sites": [["Na", "2a", 0, 0, 0], ["Au", "2a", 0, 0, 0.3975], ["Ga", "2a", 0, 0, 0.6172], ["Ga", "4b", 0, 0.5, 0.2556]], "relaxed_in": "r²SCAN", "starting_structure": "a calculated one from the Alexandria database"}, "values": {"sites": {"Au": {"isomer_shift_mm_per_s": null, "quadrupole_splitting_mm_per_s": -2.06, "Vzz_1e21_V_per_m2": -19.4, "asymmetry": 0, "Vzz_axis": "along c (towards a neighbouring Ga)"}}}, "ground_state": {"method": "r²SCAN", "program": "dft", "energy_above_hull_meV_per_atom": 23, "magnetic_order": "none"}, "notes_on_the_results": {"notes": ["The parameters are for atoms at rest. Velocities are for the γ ray of 77.3 keV. The splitting has the sign of eQVzz, for the ground level's tabulated quadrupole moment Q of +547 mb (Stone, IAEA, INDC(NDS)-0833, 2021).", "At Au the isomer shift comes out as +4.57 mm/s.", "By Löwdin's projections in the DFT code, Au's d orbitals hold 9.61 electrons, and dxy + dx²−y² − (dxz + dyz)/2 − dz² is +0.04, with z along the axis of Vzz. These counts move charge from anions to cations, so they compare only between sites with like neighbours, and to about 0.03 electron. A positive imbalance makes Vzz more positive, but uneven p orbitals, which aren't counted, often outweigh it.", "The isomer shift is against a source in Pt, from the density at the nucleus by a straight line that is fitted to the measured shifts of 12 sites. It misses those by nearly a fifth of their range, so the shift isn't given as a value."]}, "run_times": {"this_property": ["r²SCAN single point with electric field gradients (5 atoms, 4,000 k-points): 1.8 min on 4 vCPUs (Intel Xeon).", "r²SCAN single point with electric field gradients on a coarser k-mesh as a check (5 atoms, 1,944 k-points): 61 s on 4 vCPUs (Intel Xeon).", "r²SCAN single point (5 atoms, 864 k-points): 11 s on 4 vCPUs (AMD EPYC).", "Together these used 12 vCPU-minutes."]}}